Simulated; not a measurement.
{"formula": "C6H12N2O7Te", "space_group": "P-1", "property": "Bader charges", "method": {"name": "r²SCAN+rVV10, with Bader's analysis of the density", "program": "our DFT code", "known_error": "In our tests on over 100 crystals, our DFT code's and VASP's mean charges of an element differed by 0.01 e in the median, and by about 0.3 e at most, in perchlorates, where our DFT code's match a calculation with all the electrons."}, "notes": ["Sites are numbered by element in the order of the structure's list, and are given only where an element's atoms differ by 0.05 e or more.", "A Bader charge is not an oxidation state: in a salt it's usually smaller, and in an alloy it also counts how the atoms share the space.", "Our own script averages the atoms' charges, and gives any maximum of the density on a bond between two like atoms of a non-metal or metalloid to those atoms.", "The values leave out spin–orbit coupling.", "The remaining notes are on the crystal's structure and ground state.", "In a crystal of molecules, the gap in r²SCAN+rVV10 was typically 35 to 45% narrower than by G₀W₀ in our tests."], "values": {"mean_charges_e": {"C": 0.43, "H": 0.44, "O": -1.25, "N": -1.33, "Te": 3.5}, "charges_of_unlike_sites_e": {"C1": 0.59, "C2": -0.02, "C3": -0.04, "C4": 1.54, "C5": 0.54, "C6": -0.01, "H1": 0.64, "H2": 0.63, "H3": 0.11, "H4": 0.65, "H5": 0.11, "H6": 0.49, "H7": 0.65, "H8": 0.5, "H9": 0.64, "H10": 0.1, "H11": 0.1, "H12": 0.64}, "mean_basin_volumes_Å3": {"C": 8.9, "H": 3.2, "O": 16.9, "N": 15.3, "Te": 8.4}}, "structure": {"cell": {"a": 6.999, "b": 7.384, "c": 10.518, "alpha": 70.26, "beta": 79.05, "gamma": 89.94}, "sites": [["C", "2i", 0.0522, 0.2431, 0.3615], ["C", "2i", 0.0602, 0.2734, 0.4841], ["C", "2i", 0.1089, 0.7694, 0.4139], ["C", "2i", 0.2478, 0.354, 0.4963], ["C", "2i", 0.2758, 0.8482, 0.5679], ["C", "2i", 0.2798, 0.8306, 0.4404], ["H", "2i", 0.0547, 0.4402, 0.8779], ["H", "2i", 0.0966, 0.8554, 0.7993], ["H", "2i", 0.1103, 0.7523, 0.3155], ["H", "2i", 0.1399, 0.0245, 0.0723], ["H", "2i", 0.1823, 0.2657, 0.2816], ["H", "2i", 0.1644, 0.3013, 0.7051], ["H", "2i", 0.3569, 0.4776, 0.9252], ["H", "2i", 0.3942, 0.4206, 0.6238], ["H", "2i", 0.3735, 0.548, 0.2139], ["H", "2i", 0.4054, 0.888, 0.5975], ["H", "2i", 0.4134, 0.8632, 0.3631], ["H", "2i", 0.4379, 0.0719, 0.1138], ["O", "2i", 0.0351, 0.6304, 0.154], ["O", "2i", 0.0747, 0.8832, 0.8915], ["O", "2i", 0.2296, 0.5346, 0.9387], ["O", "2i", 0.2633, 0.9579, 0.0727], ["O", "2i", 0.3772, 0.4266, 0.3905], ["O", "2i", 0.433, 0.6213, 0.1172], ["O", "2i", 0.4722, 0.8537, 0.8571], ["N", "2i", 0.1114, 0.8167, 0.6631], ["N", "2i", 0.2726, 0.3477, 0.62], ["Te", "2i", 0.2512, 0.7485, 0.0029]], "relaxed_in": "r²SCAN+rVV10", "starting_structure": "a measured one from the Crystallography Open Database"}, "ground_state": {"method": "r²SCAN+rVV10", "program": "our DFT code", "energy_above_hull_meV_per_atom": 204, "magnetic_order": "none"}, "run_times": {"this_property": ["Our DFT code, r²SCAN+rVV10 single point with Bader charges (56 atoms, 96 k-points): 27 s on 16 vCPUs (AMD EPYC)."]}}